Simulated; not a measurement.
{"property": "formation energy and charge levels of a defect in a 2D semiconductor or insulator", "host": "monolayer MoSSe (Janus 2H)", "formula": "MoSSe", "defect": "Au on a site of Se", "symbol": "Au_Se", "series": ["Atoms on a site of Se, in monolayer MoSSe, with what is put in changing", "Monolayers with Au on the site of an anion, with the host changing"], "method": "Plane-wave PAW DFT in our DFT code, on a free-standing monolayer that repeats only in its plane, with no symmetry and no vibrations. r²SCAN+rVV10 made 62 rough relaxations in a cell of 48 sites at one k-point, from different sites, remade bonds, random moves and net spins, and from the lowest neutral shapes among 120 relaxations in a learned potential. The search had no starts from the learned potential PET-MAD. In 3,051 other cases its starts gave a neutral form over 0.1 eV (4% of a typical gap) below the other first starts' in 1.0%, and such a form of another defect in 2.4%. That test covered only neutral states. r²SCAN+rVV10 relaxed the lowest few at each charge in the main cell of 108 sites at Γ, and HSE06, which has no dispersion here, relaxed the lowest few of those, and each charge's shape at the next. r²SCAN+rVV10 also tried HSE06's lowest. rev-vdW-DF2 relaxed only r²SCAN+rVV10's lowest, or failing that HSE06's. Each of these three functionals has its own lattice, which is held. Forces were brought under 0.025 eV/Å. The charges from −2 to +2 were tried. The screened hybrid is a single point on HSE06's structure. It is r²SCAN with a share of exact exchange that follows the sheet's calculated screening, from 6% at short range to 100% at long range. Spin–orbit coupling is only in the values that name it, which are single points with any moment along the normal. Each listed charge's lowest state in the main cell was tested by our DFT code's search for lower electronic states. A charged cell is corrected to a lone defect by our own form of the dielectric-slab correction (after Komsa and others, Phys. Rev. X 4, 031044), with r²SCAN+rVV10's static polarisabilities and the far atoms' potentials.", "lab_check_and_known_error": "This kind missed its lab check for levels, sites and ionisation energies, and passed it for the type of doping. The levels were measured by tunnelling in Mo and W dichalcogenides on substrates, while these sheets are free, and are themselves uncertain by 0.1 to 0.35 eV. With spin–orbit shifts added, HSE06's one-electron levels missed 21 measured depths by 0.30 eV on average (14% of the gap, against a mark of 10%), mostly by being shallower, and ordered 87% of clearly different pairs rightly. Its charge transition levels missed 12 by 0.29 eV (15%), the screened hybrid's by 0.27 (14%), and both ordered only 55% rightly. HSE06 had the measured type of doping in 24 of 26 cases, and the site, shape or spin in 10 of 14, some of them measured on thicker crystals, and two hosts' ionisation energies missed by 3% on average. Before doubtful measurements were set aside those were 25 of 29, 10 of 15 and, for three hosts, 6%. No formation energy was checked against a measurement. In r²SCAN+rVV10, and mostly in Mo and W dichalcogenides, a cell about twice as large moved formation energies and levels by 0.02 eV on average (under 1% of the mean energy or gap), though a shallow carrier's can move by 0.2. In that functional VASP repeated 49 formation energies to 0.02 eV on average (0.7% of their mean size), and 99 levels to under 0.01 eV (0.3% of the gap). In 59 cases from across this kind, a search with three times the starts found an HSE06 state that was over 0.1 eV lower (4% of a typical gap) at 10 of 195 charges, by up to 0.85 eV, though at none in a Mo or W dichalcogenide.", "definitions": "A defect counts as named while its guests stay near their sites and no other atom leaves its own by most of a bond. Other defects of the same atoms, such as swaps, weren't searched in full. Charge transition levels are thermodynamic, between the lowest shapes and spins found at each charge, and include the weakly screened energy of charging a sheet in vacuum. Of the band gaps, only the screened hybrid's and G₀W₀'s have that energy too, so a level just beyond another method's edge (a negative depth) can be inside a free sheet's gap. The screened hybrid's depths can be a few tenths of an eV too large, as its gap is mostly wider than G₀W₀'s and lacks spin–orbit coupling. A substrate or a dielectric would narrow the gap, and make donors and acceptors shallower. A carrier spreads over the cell if its mean weight on the outer half of the atoms is over 60% of that on all. A charge that is only such a carrier isn't counted, and a method that doesn't hold a charge has no value for its levels. A defect that is positive at mid-gap acts as a donor, and one that is negative as an acceptor, while a neutral one may still be a deep trap. There two charges are given where a level lies within 0.1 eV, and a neutral defect's spread carrier counts as given up. The screening length is 2π times the in-plane polarisability. One-electron levels are Kohn–Sham eigenvalues above that method's valence band, aligned by the far atoms with no charge correction. They're among the ten bands on either side of the last filled one, less those that spread over the cell. Without spin or spin–orbit coupling each holds two electrons. HSE06's solid reservoirs have r²SCAN+rVV10's cells, which are scaled to its own minimum unless they hold layers, chains or molecules. In a limit that is rich in one of the host's elements, the monolayer sets the other's, and no further compound is considered. A method in which the monolayer is unstable against its elements has no such limits. Heights count from the bent sheet, and nearest atoms are in Å from the defect's middle, with z along the normal. Moments are Hirshfeld's. A small v is a vacancy.", "notes": ["At the charge +2, r²SCAN+rVV10 didn't hold a further hole at the defect.", "In HSE06 the level to the charge -2 lies well inside the conduction band, and isn't listed."], "host_values": {"vacuum": "Energies count from the mean of the two faces' vacuum levels. In HSE06 that of the S face, at positive z, lies 0.78 eV above the Se face's.", "lattice_constants_Å": {"HSE06": [3.215], "r²SCAN+rVV10": [3.237], "rev-vdW-DF2": [3.236]}, "bonds_in_HSE06_Å": {"Mo–S": [2.4], "Mo–Se": [2.5]}, "band_gap_eV": {"HSE06": 2.1, "screened hybrid": 2.59, "r²SCAN+rVV10": 1.67, "rev-vdW-DF2": 1.61, "r²SCAN+rVV10 with spin–orbit coupling": 1.6, "G₀W₀ from r²SCAN, on HSE06's structure": 2.33}, "valence_band_from_the_vacuum_eV": {"HSE06": -6.07, "screened hybrid": -6.33, "r²SCAN+rVV10": -5.88, "rev-vdW-DF2": -5.86, "r²SCAN+rVV10 with spin–orbit coupling": -5.82}, "static_screening_length_in_r²SCAN+rVV10_Å": 46.3, "formation_energy_eV_per_formula_unit": {"HSE06": -2.58, "r²SCAN+rVV10": -2.38, "rev-vdW-DF2": -2.23}}, "formation_energy_when_neutral_eV": {"from fcc Au and solid Se (P3_121)": {"HSE06": 3.07, "r²SCAN+rVV10": 3.2, "rev-vdW-DF2": 2.93}}, "charge_with_the_Fermi_level_at_mid_gap": {"HSE06": "0", "screened hybrid": "0", "r²SCAN+rVV10": "0", "rev-vdW-DF2": "0"}, "charges_stable_within_the_gap": {"HSE06": [1, 0, -1], "screened hybrid": [1, 0, -1]}, "charge_transition_levels": [{"transition": "(+1/0)", "from_the_vacuum_eV": {"HSE06": -5.31, "screened hybrid": -5.29, "r²SCAN+rVV10": -5.32, "rev-vdW-DF2": -5.3, "r²SCAN+rVV10 with spin–orbit coupling": -5.33}, "above_the_valence_band_eV": {"HSE06": 0.76, "screened hybrid": 1.04, "r²SCAN+rVV10": 0.56, "rev-vdW-DF2": 0.56, "r²SCAN+rVV10 with spin–orbit coupling": 0.49}, "below_the_conduction_band_eV": {"HSE06": 1.35, "screened hybrid": 1.55, "r²SCAN+rVV10": 1.1, "rev-vdW-DF2": 1.06, "r²SCAN+rVV10 with spin–orbit coupling": 1.11}}, {"transition": "(0/-1)", "from_the_vacuum_eV": {"HSE06": -4.44, "screened hybrid": -4.41, "r²SCAN+rVV10": -4.43, "rev-vdW-DF2": -4.4, "r²SCAN+rVV10 with spin–orbit coupling": -4.43}, "above_the_valence_band_eV": {"HSE06": 1.62, "screened hybrid": 1.93, "r²SCAN+rVV10": 1.45, "rev-vdW-DF2": 1.47, "r²SCAN+rVV10 with spin–orbit coupling": 1.38}, "below_the_conduction_band_eV": {"HSE06": 0.48, "screened hybrid": 0.67, "r²SCAN+rVV10": 0.22, "rev-vdW-DF2": 0.15, "r²SCAN+rVV10 with spin–orbit coupling": 0.21}}], "agreement_of_the_methods": "HSE06, r²SCAN+rVV10 and rev-vdW-DF2 agree on the sign of the formation energy from the elements, and span 0.27 eV, or 8% of the largest. HSE06, screened hybrid, r²SCAN+rVV10 and rev-vdW-DF2 agree on its charge at mid-gap. From the vacuum, the 4 functionals' (+1/0) levels span 0.03 eV, or 1% of HSE06's gap. From the vacuum, the 4 functionals' (0/-1) levels span 0.04 eV, or 2% of HSE06's gap.", "states": [{"charge": 1, "method": "HSE06", "net_spin_μB": 0, "structure": "One Au lies 0.34 Å outwards from a site of Se, with 3 Mo at 2.75 Å.", "Bader_charges_e": ["Au -0.20"], "one_electron_levels_in_the_gap_eV": {"HSE06": ["1.42 (×2): empty, 63% on Mo, 14% on Se, 12% on S, 10% on Au", "2.07: empty, 41% on Mo, 32% on Au, 19% on Se, 7% on S"], "r²SCAN+rVV10 with spin–orbit coupling": ["0.83 (×2): empty", "0.94 (×2): empty", "1.53 (×2): empty"]}, "charge_correction_eV": 0.77, "nearest_atoms": ["Au 0.00 0.00 -1.92", "Mo -1.59 0.92 0.12", "Mo 0.00 -1.84 0.12", "Mo 1.59 0.92 0.12", "Se 1.59 -2.75 -1.58", "Se 3.18 0.00 -1.58", "Se 1.59 2.76 -1.58", "Se -3.18 0.00 -1.58", "Se -1.59 -2.75 -1.58", "Se -1.59 2.76 -1.58", "S 0.00 0.00 1.63"]}, {"charge": 0, "method": "HSE06", "net_spin_μB": 1, "structure": "One Au lies 0.32 Å outwards from a site of Se, with 3 Mo at 2.72, 2.74 and 2.80 Å.", "largest_moments_μB": ["Mo 0.56", "Mo 0.29", "Au 0.08", "Mo -0.08"], "Bader_charges_e": ["Au -0.24"], "one_electron_levels_in_the_gap_eV": {"HSE06": ["0.75: up, filled, 63% on Mo, 14% on Se, 12% on S, 11% on Au", "1.62: up, empty, 65% on Mo, 14% on Se, 11% on S, 10% on Au", "1.77: down, empty, 65% on Mo, 14% on Se, 11% on S, 10% on Au", "1.89: down, empty, 63% on Mo, 15% on Se, 12% on S, 10% on Au"], "r²SCAN+rVV10 with spin–orbit coupling": ["0.77: filled", "1.10: empty", "1.20: empty", "1.34: empty"]}, "nearest_atoms": ["Au 0.00 0.00 -1.89", "Mo 0.02 -1.84 0.11", "Mo 1.63 0.87 0.13", "Mo -1.65 0.90 0.18", "Se -1.59 -2.76 -1.58", "Se 1.59 2.72 -1.57", "Se -1.60 2.72 -1.56", "Se 1.61 -2.77 -1.59", "Se -3.19 -0.02 -1.57", "Se 3.20 -0.04 -1.59", "S 0.00 -0.01 1.63"]}, {"charge": -1, "method": "HSE06", "net_spin_μB": 2, "structure": "One Au lies 0.29 Å outwards from a site of Se, with 3 Mo at 2.76 Å.", "largest_moments_μB": ["Mo 0.62", "Mo 0.62", "Mo 0.61", "Au 0.16", "Mo -0.10", "Mo -0.10", "Mo -0.10"], "Bader_charges_e": ["Au -0.28"], "one_electron_levels_in_the_gap_eV": {"HSE06": ["0.01: up, filled, 56% on Mo, 35% on S, 7% on Se", "0.94 (×2): up, filled, 64% on Mo, 14% on Se, 11% on Au, 11% on S", "0.13: down, filled, 57% on Mo, 34% on S, 7% on Se"], "r²SCAN+rVV10 with spin–orbit coupling": ["0.04: filled", "0.15: filled", "0.94: filled", "1.03: filled", "1.54: empty"]}, "charge_correction_eV": 0.71, "nearest_atoms": ["Au 0.00 0.00 -1.85", "Mo 1.63 0.94 0.16", "Mo -1.64 0.94 0.16", "Mo 0.00 -1.89 0.16", "Se -3.18 0.00 -1.57", "Se -1.59 2.75 -1.57", "Se 1.59 -2.75 -1.57", "Se 3.18 0.00 -1.57", "Se 1.59 2.75 -1.57", "Se -1.59 -2.75 -1.57", "S 0.00 0.00 1.63"], "next_states_found": [{"higher_by_eV": {"HSE06": 0.15}, "net_spin_μB": 0, "structure": "One Au lies 0.30 Å outwards from a site of Se, with 3 Mo at 2.74 (×2) and 2.81 Å. Its moments are opposed (a broken-symmetry state), so this isn't a true gap between multiplets."}, {"higher_by_eV": {"HSE06": 0.32}, "net_spin_μB": 0, "structure": "One Au lies 0.31 Å outwards from a site of Se, with 3 Mo at 2.73 (×2) and 2.79 Å."}]}], "run_times": ["r²SCAN+rVV10 single point in our DFT code (48 atoms): 18 s on 4 vCPUs (AMD EPYC).", "r²SCAN+rVV10 rough relaxations of the search, up to eight in turn, in our DFT code, 15 runs (48 atoms): 36 to 3,211 s each on 4 vCPUs (AMD EPYC 9755).", "relaxations with a learned potential, and not DFT (48 atoms): 7 s on one shared H100.", "r²SCAN+rVV10 single point in our DFT code, 6 runs (108 atoms): 32 to 180 s each on 16 vCPUs (AMD EPYC, AMD EPYC 9755).", "r²SCAN+rVV10 relaxation in our DFT code, 8 runs (108 atoms): 105 to 400 s each on 16 vCPUs (AMD EPYC 9755).", "HSE06 single point in our DFT code (108 atoms): 18 s on one H200.", "HSE06 relaxation in our DFT code, 6 runs (108 atoms): 12 to 27 s each on one H100.", "HSE06 search for a lower electronic state in our DFT code, 4 runs (108 atoms): 36 to 54 s each on one H100.", "r²SCAN+rVV10 search for a lower electronic state in our DFT code, 5 runs (108 atoms): 466 to 1,510 s each on 16 vCPUs (AMD EPYC 9755).", "screened hybrid single point in our DFT code (108 atoms): 24 s on one H200.", "screened hybrid single point with a search for a lower electronic state in our DFT code, 4 runs (108 atoms): 36 to 111 s each on one H100.", "rev-vdW-DF2 single point in our DFT code (108 atoms): 30 s on 16 vCPUs (AMD EPYC).", "rev-vdW-DF2 relaxation with a search for a lower electronic state in our DFT code, 4 runs (108 atoms): 125 to 456 s each on 16 vCPUs (AMD EPYC 9755).", "r²SCAN+rVV10 spin–orbit single point in our DFT code (108 atoms): 14 s on one H200.", "r²SCAN+rVV10 spin–orbit single point with a search for a lower electronic state in our DFT code, 4 runs (108 atoms): 21 to 44 s each on one H100."]}